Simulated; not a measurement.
{"formula": "CuNiO2", "space_group": "C2/m", "property": "refractive index and optical absorption", "method": {"name": "r²SCAN+U by independent particles, moved to HSE06's gap, without excitons, local fields, phonons or spin–orbit coupling", "program": "dft", "known_error": "We have no test on magnets, and in our tests on 54 other crystals with direct gaps over 1.2 eV, it missed the refractive index measured below the gap by 3% on average."}, "notes": ["The onsets share the error of HSE06's gap. In our tests on 44 magnetic insulators of 3d metals, HSE06 missed the measured gap, mostly an edge of absorption, by 0.7 eV on average, and was usually too wide.", "The remaining notes are on the crystal's structure and ground state.", "r²SCAN binds monovalent Cu in oxides too weakly against divalent Cu and the metal, by about 0.1 eV for each Cu atom in our test against measurement. So it makes Cu₂O unstable against CuO and Cu, though the real one is stable.", "r²SCAN+U can choose the wrong magnetic order, or give one to a crystal that really has none."], "caution": "Some of these results are doubtful; see the notes after them.", "values": {"refractive_index_at_long_wavelengths": 2.34, "electronic_permittivity": 5.46, "refractive_index_at_589_nm": 2.46, "refractive_index_at_589_nm_by_polarisation": {"at 12° from a": 2.13, "along b": 2.61, "at 15° from c": 2.62}, "birefringence_at_long_wavelengths": 0.39, "birefringence_at_589_nm": 0.497, "abbe_number": 13, "onset_of_direct_absorption_at_1_per_μm_eV": 3.61, "onset_above_band_gap_eV": 0.59, "onset_of_direct_absorption_at_10_per_μm_eV": 3.66, "direct_absorption_at_589_nm_per_μm": 0, "efficiency_of_an_ideal_solar_cell_0.5_μm_thick_by_direct_absorption_percent": 0.7}, "structure": {"cell": {"a": 5.461, "b": 2.824, "c": 5.595, "beta": 116.79}, "sites": [["Cu", "2a", 0, 0, 0], ["Ni", "2c", 0, 0, 0.5], ["O", "4i", 0.4191, 0, 0.7313]], "relaxed_in": "r²SCAN+U (U = 2.4 eV on Ni)", "starting_structure": "a calculated one from the Materials Project"}, "ground_state": {"method": "r²SCAN+U", "program": "dft", "energy_above_hull_meV_per_atom": 31, "magnetic_order": "antiferromagnetic"}, "notes_on_the_results": {"notes": ["Every transition is moved up by 2.03 eV, which makes the least direct gap 3.61 eV, as in HSE06. The band gap in HSE06 is 3.02 eV, and without phonons nothing is absorbed between the two.", "The transition across r²SCAN+U's least direct gap is weak: its Kane energy 2|p|²/m is 0.43 eV, as a mean over polarisations. No transition at that point up to 3.0 eV higher has a mean Kane energy of 1 eV. But absorption is strong just above that gap, so the transition across the least direct gap doesn't describe the edge.", "Some polarisation reaches 1 per μm at 3.61 eV, and at 3.75 eV all of them do, a spread of 0.14 eV.", "Up to 11 eV, the mean ε₂, smoothed, has peaks of 6.8 at 3.9 eV, 7.3 at 4.4 eV, 5.1 at 6.1 eV and 3.8 at 9.9 eV.", "Sunlight (AM1.5G) offers 1.7 mA/cm² above the band gap of 3.02 eV, of which a film 500 nm thick on a mirror, with no reflection at its front, absorbs 0.3. With only the radiative loss of a perfect absorber with that gap, a film's efficiency would be 0.7%. That counts only direct absorption. With so indirect a gap a real film also absorbs with a phonon's help, as silicon does, and could be far more efficient. That is as uncertain as the absorption near the edge.", "The shift exceeds the gap that it corrects, so the strength of the absorption near the edge is uncertain. Where that absorption is strong, the index is uncertain too, even at long wavelengths. In a magnet one shift for all transitions is crude, and those within an ion's own shell, which colour many such crystals, are missing.", "The remaining notes are on the crystal's structure and ground state.", "The crystal has moments on Cu, which has no U, and in our tests on such compounds the gap in r²SCAN+U was typically a third of HSE06's."]}, "run_times": {"this_property": ["HSE06 single point with band energies (8 atoms, 96 k-points, bands at 4 k-points, spin-polarised): 3.0 min on 16 vCPUs (Intel Xeon).", "r²SCAN+U single point with independent-particle optics, 2 runs (8 atoms, 512 k-points, spin-polarised): 33 s (1 k-point for the optics, 22 empty bands) and 4.0 min (30 empty bands) on 16 vCPUs.", "Together these used 2.0 vCPU-hours."]}}